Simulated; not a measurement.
{"formula": "Na3TbEr2S6", "space_group": "C2/m", "property": "refractive index and optical absorption", "method": {"name": "r²SCAN by independent particles, moved to HSE06's gap, without excitons, local fields, phonons or spin–orbit coupling", "program": "our DFT code", "known_error": "We have no test with 4f electrons held in the core, and in our tests on 54 other crystals with direct gaps over 1.2 eV, it missed the refractive index measured below the gap by 3% on average."}, "notes": ["The 4f electrons of Tb and Er are held in the core, so every transition from or to them is missing, and the real crystal can absorb light below these onsets.", "The onsets share the error of HSE06's gap. In our tests on six semiconductors with 4f electrons in the core, HSE06's gap was narrower than the measured one, mostly an edge of absorption, by 0.35 eV on average and by up to 0.6.", "Coordinates of k are in the reciprocal axes of the conventional cell.", "The remaining notes are on the crystal's structure and ground state.", "Tb and Er are calculated as trivalent, with their 4f electrons held in the core, so those moments and levels are left out. Their PAW files are pslibrary's, regenerated with an added f projector that was set by agreement with VASP.", "The gap in r²SCAN is usually too narrow, but the 4f levels that are left out, above all Pr's and Tb's, can really lie inside a wide gap, and make the real one narrower still."], "values": {"refractive_index_at_long_wavelengths": 2.21, "electronic_permittivity": 4.89, "refractive_index_at_589_nm": 2.31, "refractive_index_at_589_nm_by_polarisation": {"perpendicular to the ab plane": 2.22, "along a": 2.36, "along b": 2.36}, "birefringence_at_long_wavelengths": 0.113, "birefringence_at_589_nm": 0.14, "abbe_number": 16, "onset_of_direct_absorption_at_1_per_μm_eV": 4.07, "onset_above_band_gap_eV": 0.84, "onset_of_direct_absorption_at_10_per_μm_eV": 4.13, "direct_absorption_at_589_nm_per_μm": 0, "efficiency_of_an_ideal_solar_cell_0.5_μm_thick_by_direct_absorption_percent": 0.0}, "structure": {"cell": {"a": 6.843, "b": 11.853, "c": 6.996, "beta": 109.04}, "sites": [["Na", "2a", 0, 0, 0], ["Na", "4g", 0, 0.3335, 0], ["Tb", "2d", 0, 0.5, 0.5], ["Er", "4h", 0, 0.1667, 0.5], ["S", "4i", 0.2389, 0, 0.7274], ["S", "8j", 0.2442, 0.3316, 0.7272]], "relaxed_in": "r²SCAN", "starting_structure": "a calculated one from the Alexandria database"}, "ground_state": {"method": "r²SCAN", "program": "our DFT code", "energy_above_hull_meV_per_atom": 0, "magnetic_order_without_4f_moments": "none"}, "notes_on_the_results": {"notes": ["Every transition is moved up by 0.57 eV, which makes the least direct gap 3.62 eV, as in HSE06. The band gap in HSE06 is 3.22 eV, and without phonons nothing is absorbed between the two.", "The transition across r²SCAN's least direct gap, at a point near k = (0, 0.86, 0.01), is forbidden or nearly so: its Kane energy 2|p|²/m is under 0.01 eV. The first transition at that point whose mean Kane energy is 1 eV or more lies 0.59 eV higher.", "Direct absorption that is under 1 per μm, but can still matter in a thick piece, begins at the least direct gap of 3.62 eV.", "The polarisations' onsets lie close together: their spread, from where one reaches 1 per μm to where all do, is 0.03 eV.", "Up to 11 eV, the mean ε₂, smoothed by 0.1 eV, has peaks of 9.0 at 4.7 eV and 9.5 at 7.4 eV."]}, "run_times": {"this_property": ["Our DFT code, HSE06 single point with band energies (12 atoms, 36 k-points, bands at 5 k-points): 74 s on 16 vCPUs (AMD EPYC).", "Our DFT code, r²SCAN single point with independent-particle optics (12 atoms, 4×4×4 k-mesh, 114 bands, k·p interpolation between the k-points): 2.8 min on 4 vCPUs (Intel Xeon).", "Our DFT code, r²SCAN single point with independent-particle optics (12 atoms, 4×4×4 k-mesh, 1 k-point for the optics, 39 empty bands): 33 s on 4 vCPUs (Intel Xeon).", "Together these used 33 vCPU-minutes."]}}